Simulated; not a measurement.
{"formula": "FeCoB", "space_group": "Pnma", "property": "magnetic moments under pressure", "method": {"name": "r²SCAN, from cells of slightly less and more volume with the shape and atoms relaxed, at 0 K", "program": "dft", "known_error": "In our tests of r²SCAN on three strongly magnetic metals, the net moment's fall with pressure was within 12% of the measured one in two of them, but three times too small in YFe₂, and in 29 crystals whose d ln m/d ln V was 1 or more, another meta-GGA found no magnetic order in half, and typically differed by a factor of two in the rest."}, "notes": ["The remaining notes are on the crystal's structure and ground state.", "r²SCAN puts the magnetic metals Cr, Fe and Co too low in energy beside many of their compounds, so one that has been made can seem unstable, most of all where that element is among its competing phases.", "r²SCAN can give a metal moments that are too large, or that the real one lacks, and can choose the wrong order."], "caution": "The crystal's structure or ground state is in some doubt; see the notes after the results.", "structure": {"cell": {"a": 5.367, "b": 3.189, "c": 6.348}, "sites": [["Fe", "4c", 0.0248, 0.25, 0.1771], ["Co", "4c", 0.1551, 0.25, 0.5614], ["B", "4c", 0.2748, 0.25, 0.8709]], "relaxed_in": "r²SCAN", "starting_structure": "a calculated one from the Open Quantum Materials Database"}, "values": {"log_moment_slope_with_log_volume": 0.76, "hydrostatic_bulk_modulus_GPa": 244}, "ground_state": {"method": "r²SCAN", "program": "dft", "energy_above_hull_meV_per_atom": 61, "magnetic_order": "ferromagnetic"}, "notes_on_the_results": {"notes": ["With 2% less and more volume (steps of 0.02 in ln V), and the shape and atoms relaxed, in the same magnetic order, the pressure changes by +5.05 and −4.70 GPa, which is a bulk modulus of 244 GPa. Each 1% of volume changes a by 0.34%, b by 0.38% and c by 0.28%.", "The integral of the spin density's size, which is 1.40 μB per atom, changes by −1.65% when squeezed and by +1.40% when stretched, so d ln m/d ln V is 0.76. The net moment changes by −0.051 and +0.039 μB per formula unit.", "The remaining notes are on the crystal's structure and ground state.", "Another structure of this formula, one from the Materials Project in space group Fmmm, lies 15 meV per atom below the crystal."]}, "run_times": {"this_property": ["r²SCAN relaxation in a fixed cell, 8 runs (12 atoms, 840 k-points, spin-polarised): from 18 s (2 steps) to 42 s (4 steps) on 16 vCPUs, summing to 3.8 min."]}}